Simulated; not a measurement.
{"formula": "UBr2F2", "space_group": "C2/m", "property": "electric field gradients and quadrupole couplings", "method": {"name": "r²SCAN+rVV10", "program": "dft", "known_error": "In our tests on 74 crystals, none a known magnet or with a U, 83 quadrupole couplings lay typically 10% from the measured ones, but small ones can be far off, and in four salts with nearly degenerate d orbitals Fe's Mössbauer splittings were mostly 1.6 to 3 times too large."}, "notes": ["The gradients are for atoms at rest. Vzz is the tensor's principal value of largest size. A coupling is the size of eQVzz/h, for the isotope's tabulated quadrupole moment Q (Stone, IAEA, INDC(NDS)-0833, 2021). A site's number counts its element's sites in the structure's order.", "Spin–orbit coupling is left out, which can move the gradients at and beside U. In our tests it moved some heavy elements' by next to nothing, and Bi's in Bi₂Se₃ by over half.", "The gradients are those of the magnetic state, whose order, uneven filling of the orbitals or slight distortion can give a site a gradient or an asymmetry that the structure's symmetry forbids. Where it makes a site's atoms differ, the largest is given. An NQR line leaves out the hyperfine field of that order, which would split it.", "The remaining notes are on the crystal's structure and ground state.", "A partly filled 5f shell has several states in r²SCAN, and a calculation can end in one that is up to 0.1 eV per atom above the lowest, with another gap and another ranking of the magnetic orders.", "The ground state's moments on uranium are the spins alone, without the orbital moments that spin–orbit coupling brings. The real moments on uranium, and their order, may be quite different, or they may vanish.", "r²SCAN puts the filled 5f levels of uranium too high and the empty ones too low, so the real gap may be much wider than r²SCAN's, as it was by 1.5 to 2 eV in our tests of three dioxides.", "With spin–orbit coupling a gap in r²SCAN+rVV10 is usually too narrow, so it needn't be nearer the real one than the gap without.", "r²SCAN+rVV10 can choose the wrong magnetic order, or give one to a crystal that really has none."], "caution": "Some of these results are doubtful; see the notes after them.", "values": {"sites": {"U": {"Vzz_1e21_V_per_m2": null}, "Br1": {"Vzz_1e21_V_per_m2": -12.8, "asymmetry": 0.59, "Vzz_axis": "along b", "isotope": "79Br", "quadrupole_coupling_size_MHz": 95.6, "highest_NQR_line_MHz": 50.5}, "Br2": {"Vzz_1e21_V_per_m2": 8.28, "asymmetry": 0.35, "Vzz_axis": "towards a neighbouring U", "isotope": "79Br", "quadrupole_coupling_size_MHz": 61.8, "highest_NQR_line_MHz": 31.5}, "F": {"Vzz_1e21_V_per_m2": 3.49, "asymmetry": 0.09}}}, "structure": {"cell": {"a": 10.444, "b": 7.148, "c": 7.014, "beta": 90.38}, "sites": [["U", "4i", 0.2053, 0, 0.427], ["Br", "4i", 0.0499, 0, 0.7552], ["Br", "4i", 0.3363, 0, 0.1023], ["F", "8j", 0.1608, 0.3076, 0.3986]], "relaxed_in": "r²SCAN+rVV10", "starting_structure": "a calculated one, made by putting other elements into a structure from the Materials Project or the Crystallography Open Database and relaxing it with the learned potential PET-OMat"}, "ground_state": {"method": "r²SCAN+rVV10", "program": "dft", "energy_above_hull_meV_per_atom": 55, "magnetic_order": "ferromagnetic", "kind_of_order_is_decided_in_this_method": false}, "notes_on_the_results": {"notes": ["In 10²¹ V/m², Vzz comes out as −28.0 (asymmetry 0.99) at U. That isn't given as a value, since the f shell may be partly filled, and this calculation can't be relied on for which of its orbitals are filled.", "By Löwdin's projections, Br1's p orbital along the axis of Vzz holds 1.83 electrons, and the two across it 1.70 each on average; Br2's p orbital along the axis of Vzz holds 1.67 electrons, and the two across it 1.79 each on average. These counts move charge from anions to cations, so they compare only between sites with like neighbours, and to about 0.03 electron. In our tests an imbalance of under 0.2 electron followed the gradient poorly.", "Where the asymmetry is near 1, Vzz's sign and axis say little.", "The remaining notes are on the crystal's structure and ground state.", "The crystal's relaxation moved far from the starting structure.", "The magnetic order is undecided, since the lowest states are too close to rank with confidence."]}, "run_times": {"this_property": ["r²SCAN+rVV10 single point with electric field gradients (10 atoms, 196 k-points, spin-polarised): 69 s on 16 vCPUs (Intel Xeon).", "r²SCAN+rVV10 single point (10 atoms, 196 k-points, spin-polarised): 53 s on 16 vCPUs (Intel Xeon).", "Together these used 33 vCPU-minutes."]}}